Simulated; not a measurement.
{"material": "amorphous SiO₂/largely crystalline HfO₂ with an oxide layer of 75% Tm and 25% C", "family": "dipole layers between amorphous silica and largely crystalline hafnia", "design": {"dopant": "Tm", "codopant": "C", "share": 25}, "added_cations_1e14_per_cm2": {"C": 1.81, "Tm": 5.44}, "method": "Learned potentials made this structure. NEP89 quenched the two films, and PET-MAD relaxed them, and then, with every mass set to 25 u, melted the middle of the stack at 5000 K, held it at 3200 K for 4.5 ps, cooled it to 1400 K in 9 ps and then to 100 K, and relaxed it. r²SCAN in our DFT code at 500 eV (PAW, Γ point, dipole correction) then relaxed it for up to 12 steps, towards 0.12 eV/Å. Atoms tagged 0 stayed where the potentials put them, and those tagged 2 moved as one body. The undoped stacks' and crystalline oxides' values were calculated beforehand in our DFT code, with the same PAW files. A threshold shift is the vacuum step of a blank, which is the same stack with a layer of HfO₂, less this stack's. The learned potential is poor for open 4f shells, so it melted Lu in place of Tm, and only the DFT relaxation tells the two apart. There Tm is trivalent, with its 4f electrons held in the core, so their levels are left out of the gap. In trials with C alone, no chain of bonds joined the silica to the hafnia in 12 of 16 cells. The shift of such a cell is that of two separate faces with the oxide between them, and not of a bonded gate stack. About half of the carbon was free CO₂.", "check_against_measurements": "This method missed its check: for six elements, differences between mean shifts were 0.32 V off, where 0.25 was allowed and predicting no change gives 0.44. That supports a large change's direction, and not its size. The other quantities are unchecked. No measured shift was compared for C. No measured shift was compared for Tm.", "limits": "There is no silicon channel, gate metal or fixed charge, and the layer was put at the interface by hand. The potentials have no explicit long-range electrostatics. PET-MAD's energies favour large dipoles more than r²SCAN's do, so it probably exaggerates differences between layers. The slab's free faces can set its gap. The melt's height is fixed by an assumed volume for each oxide, which the added thickness mostly repeats.", "note": "This is one small glass. Its step scatters from glass to glass by 0.6 to 1.2 V, depending on the layer, so only the mean of many is a prediction. A state's shares are as our DFT code divides it among the atoms, and another division would give other shares.", "caution": "Some of these results are doubtful; see the notes after them.", "zero_of_the_shifts": "The blank only adds HfO₂ to HfO₂, which should shift nothing, yet its vacuum step lies 0.26 ± 0.05 V from that of the stack with no layer, for an unknown cause. So the zero of these shifts is unsure by about that much, and those from the blank were mostly more negative than the measured ones.", "threshold_shift_of_all_cells_V": {"mean": -0.318, "standard_error": 0.092, "cells": 124, "mean_from_the_stack_with_no_layer": -0.047}, "r2SCAN": {"vacuum_step_hafnia_less_silica_eV": -2.91, "slab_gap_eV": 3.379, "highest_filled_state_shares": {"O": 0.96, "Si": 0.03, "Hf": 0.0, "Tm": 0.01, "C": 0.0}, "lowest_empty_state_shares": {"O": 0.4, "Si": 0.0, "Hf": 0.6, "Tm": 0.01, "C": 0.0}, "threshold_shift_V": 1.911, "largest_force_left_eV_per_angstrom": 0.2, "dopants": {"C": {"effective_coordination_number": 2.87, "oxygen_bond_angstrom": 1.277, "share_of_its_oxygens_on_Si": 0.0, "share_of_its_oxygens_on_Hf": 0.67}, "Tm": {"effective_coordination_number": 5.3, "oxygen_bond_angstrom": 2.214, "share_of_its_oxygens_on_Si": 0.33, "share_of_its_oxygens_on_Hf": 0.63}}, "Si_O_Si_bridges": 41, "oxygens_on_one_Si": 14, "O_O_bonds": 0}, "structure_from_the_learned_potentials": {"cell_angstrom": [10.5, 10.5, 30.0], "elements": "O O Si Si Si Si O Si O O O Si O O O O O O O O Si Si Si Si O O O O O O O Si O O O O O O Si O Si O O O Si Si Si Si O O Si Si Si O O O Si O O O O O O Si Si Si O O O O O O Hf O O O Hf O Hf O O Hf Hf O Hf O O O O Hf O Hf Hf O O O O O O O O O O O O O O O O Hf O O Hf Hf O Hf O O O O Hf Hf Hf O Hf Hf Hf Hf O O O O O O Hf O O O O Hf Hf O O Hf Tm Tm O Tm O O O O O O O O O O Tm C C O Tm O Tm", "tags": "010000111110011101010010010000100010011011011011111011111011000100110000112111222221222122211122112221212111111212222112121212211211222112112121111111111111111111111", "positions_angstrom": [[1.488, 1.186, 7.219], [3.295, 1.38, 10.065], [5.208, 3.607, 6.563], [2.001, 6.512, 8.784], [0.108, 1.765, 7.914], [2.524, 10.424, 6.993], [2.204, 3.01, 11.659], [8.465, 2.011, 13.414], [4.738, 5.322, 10.355], [3.19, 4.631, 13.417], [5.912, 3.653, 12.474], [10.142, 4.735, 8.214], [2.964, 9.984, 8.512], [9.566, 9.905, 10.656], [4.648, 9.632, 10.556], [9.275, 0.69, 12.956], [0.076, 7.246, 5.42], [9.403, 5.524, 15.008], [6.92, 10.474, 6.432], [5.822, 1.03, 11.757], [5.449, 0.636, 6.766], [6.545, 5.991, 6.705], [3.216, 5.929, 14.458], [3.738, 6.014, 6.428], [5.057, 3.62, 8.18], [6.742, 3.715, 10.008], [7.717, 6.801, 5.949], [5.443, 2.107, 6.086], [2.614, 6.814, 5.596], [1.752, 9.341, 6.062], [2.249, 7.038, 10.254], [5.653, 4.68, 9.243], [9.348, 0.839, 7.404], [1.266, 7.563, 7.788], [8.735, 7.422, 10.114], [9.539, 5.99, 7.393], [3.376, 6.123, 8.013], [5.002, 1.28, 18.451], [9.066, 5.958, 10.762], [9.103, 8.836, 6.535], [5.661, 2.112, 12.948], [0.636, 1.931, 9.487], [10.342, 3.314, 7.433], [9.248, 2.72, 14.625], [7.212, 3.965, 11.525], [9.23, 7.217, 6.349], [2.768, 3.016, 13.21], [5.733, 9.884, 11.777], [3.712, 7.089, 13.433], [9.258, 4.797, 9.604], [1.807, 1.73, 10.641], [4.172, 0.146, 9.391], [5.54, 2.829, 18.849], [8.362, 2.956, 12.083], [10.246, 6.098, 11.838], [1.617, 6.236, 14.753], [10.318, 10.306, 12.053], [7.96, 9.428, 8.629], [1.159, 0.652, 11.656], [7.109, 9.216, 11.208], [6.523, 4.466, 6.137], [3.907, 4.44, 6.0], [3.986, 0.092, 6.246], [8.324, 8.991, 10.152], [1.427, 7.761, 6.171], [8.323, 10.082, 7.202], [4.237, 6.055, 15.704], [5.326, 9.376, 13.243], [5.176, 6.732, 6.238], [1.083, 5.178, 8.824], [6.45, 5.825, 8.356], [5.37, 0.556, 8.385], [7.636, 6.811, 20.425], [9.1, 0.098, 21.035], [7.494, 4.23, 22.758], [9.527, 7.804, 20.14], [0.618, 5.989, 16.483], [7.729, 0.119, 18.715], [7.494, 8.011, 24.137], [0.499, 6.765, 22.556], [3.994, 4.236, 22.768], [5.745, 5.347, 23.041], [3.992, 8.014, 24.143], [2.617, 2.674, 19.849], [5.744, 0.103, 23.05], [0.494, 4.235, 22.767], [9.244, 1.466, 24.53], [2.395, 5.515, 20.852], [2.243, 1.47, 24.537], [3.994, 2.766, 24.161], [5.744, 1.468, 24.527], [0.546, 6.362, 20.351], [5.906, 9.674, 18.515], [9.536, 2.559, 17.547], [2.244, 9.163, 24.574], [2.244, 3.915, 24.58], [7.17, 2.804, 18.813], [1.435, 4.208, 16.803], [9.24, 3.911, 24.579], [0.497, 9.489, 22.757], [3.986, 1.517, 22.574], [9.182, 5.436, 20.902], [2.243, 6.72, 24.521], [3.057, 8.687, 16.326], [7.493, 1.513, 22.572], [3.889, 6.633, 18.68], [8.804, 9.488, 16.454], [5.682, 5.961, 20.959], [6.913, 1.75, 13.948], [0.333, 2.677, 15.764], [9.112, 2.751, 20.524], [3.982, 6.765, 22.557], [7.626, 1.302, 20.434], [0.496, 8.013, 24.142], [5.746, 9.158, 24.569], [2.244, 0.108, 23.055], [7.494, 9.485, 22.751], [0.267, 1.045, 19.315], [0.708, 9.393, 18.228], [3.992, 9.49, 22.757], [3.962, 1.122, 20.383], [0.494, 2.766, 24.162], [4.209, 7.312, 20.519], [9.245, 6.716, 24.509], [0.725, 2.391, 20.573], [9.244, 5.346, 23.041], [2.244, 5.353, 23.046], [2.443, 8.442, 18.126], [7.432, 5.6, 18.854], [5.747, 3.912, 24.58], [5.82, 0.23, 20.875], [3.926, 9.452, 19.257], [5.742, 6.718, 24.508], [0.496, 1.518, 22.575], [7.494, 2.764, 24.158], [2.142, 0.385, 21.014], [1.289, 6.567, 18.27], [9.243, 9.156, 24.567], [4.812, 4.05, 18.072], [9.812, 0.402, 17.638], [9.246, 0.102, 23.05], [1.983, 7.996, 20.35], [7.492, 6.759, 22.553], [8.873, 3.982, 18.921], [3.367, 6.027, 11.572], [0.405, 9.561, 20.363], [5.245, 2.771, 20.442], [4.678, 8.407, 14.993], [10.271, 7.868, 15.967], [6.153, 8.157, 19.827], [0.524, 0.825, 16.205], [0.458, 4.29, 19.495], [5.815, 8.393, 16.991], [7.736, 5.493, 11.624], [4.118, 2.132, 13.483], [1.67, 2.694, 14.3], [0.255, 9.021, 12.878], [8.526, 8.191, 14.657], [5.672, 6.055, 17.436], [9.158, 8.54, 15.682], [8.576, 5.422, 15.984], [7.347, 5.496, 15.957], [10.277, 7.205, 13.559], [9.26, 5.255, 17.135], [2.669, 4.564, 18.792]]}, "structure_after_r2SCAN": {"cell_angstrom": [10.5, 10.5, 30.0], "elements": "O O Si Si Si Si O Si O O O Si O O O O O O O O Si Si Si Si O O O O O O O Si O O O O O O Si O Si O O O Si Si Si Si O O Si Si Si O O O Si O O O O O O Si Si Si O O O O O O Hf O O O Hf O Hf O O Hf Hf O Hf O O O O Hf O Hf Hf O O O O O O O O O O O O O O O O Hf O O Hf Hf O Hf O O O O Hf Hf Hf O Hf Hf Hf Hf O O O O O O Hf O O O O Hf Hf O O Hf Tm Tm O Tm O O O O O O O O O O Tm C C O Tm O Tm", "tags": "010000111110011101010010010000100010011011011011111011111011000100110000112111222221222122211122112221212111111212222112121212211211222112112121111111111111111111111", "positions_angstrom": [[1.488, 1.186, 7.219], [3.321, 1.382, 10.074], [5.208, 3.607, 6.563], [2.001, 6.512, 8.784], [0.108, 1.765, 7.914], [2.524, 10.424, 6.993], [2.196, 2.952, 11.652], [8.503, 1.888, 13.272], [4.649, 5.202, 10.36], [3.144, 4.306, 13.513], [5.961, 3.537, 12.446], [10.142, 4.735, 8.214], [2.964, 9.984, 8.512], [9.6, 9.811, 10.617], [4.646, 9.579, 10.497], [9.341, 0.566, 12.911], [0.076, 7.246, 5.42], [9.095, 5.398, 14.724], [6.92, 10.474, 6.432], [5.916, 0.905, 11.684], [5.449, 0.636, 6.766], [6.545, 5.991, 6.705], [3.046, 5.681, 14.364], [3.738, 6.014, 6.428], [5.057, 3.62, 8.18], [6.766, 3.733, 9.981], [7.717, 6.801, 5.949], [5.443, 2.107, 6.086], [2.614, 6.814, 5.596], [1.752, 9.341, 6.062], [2.268, 7.004, 10.258], [5.653, 4.68, 9.243], [9.348, 0.839, 7.404], [1.266, 7.563, 7.788], [8.782, 7.343, 10.125], [9.539, 5.99, 7.393], [3.376, 6.123, 8.013], [4.706, 0.928, 18.165], [9.12, 5.865, 10.727], [9.103, 8.836, 6.535], [5.729, 1.979, 12.869], [0.632, 1.92, 9.491], [10.342, 3.314, 7.433], [9.305, 2.685, 14.427], [7.249, 3.895, 11.493], [9.23, 7.217, 6.349], [2.787, 2.727, 13.2], [5.74, 9.762, 11.693], [3.461, 6.794, 13.268], [9.24, 4.718, 9.57], [1.81, 1.667, 10.602], [4.172, 0.146, 9.391], [5.278, 2.466, 18.567], [8.375, 2.801, 11.935], [10.408, 5.919, 11.7], [1.435, 5.935, 14.629], [10.381, 10.192, 11.992], [7.96, 9.428, 8.629], [1.211, 0.561, 11.609], [7.124, 9.084, 11.177], [6.523, 4.466, 6.137], [3.907, 4.44, 6.0], [3.986, 0.092, 6.246], [8.342, 8.913, 10.119], [1.427, 7.761, 6.171], [8.323, 10.082, 7.202], [4.052, 5.866, 15.591], [5.26, 9.236, 13.134], [5.176, 6.732, 6.238], [1.083, 5.178, 8.824], [6.45, 5.825, 8.356], [5.37, 0.556, 8.385], [7.372, 6.441, 20.163], [8.786, -0.274, 20.774], [7.19, 3.84, 22.486], [9.241, 7.43, 19.895], [0.315, 5.626, 16.263], [7.424, -0.213, 18.473], [7.191, 7.621, 23.865], [0.196, 6.374, 22.284], [3.691, 3.845, 22.496], [5.441, 4.956, 22.77], [3.689, 7.624, 23.871], [2.348, 2.296, 19.585], [5.441, -0.288, 22.778], [0.191, 3.844, 22.496], [8.94, 1.075, 24.258], [2.072, 5.1, 20.61], [1.94, 1.08, 24.265], [3.69, 2.376, 23.889], [5.441, 1.077, 24.256], [0.259, 5.98, 20.084], [5.633, 9.344, 18.265], [9.334, 2.165, 17.296], [1.941, 8.772, 24.302], [1.941, 3.524, 24.309], [6.902, 2.447, 18.472], [1.235, 3.881, 16.607], [8.937, 3.52, 24.307], [0.194, 9.098, 22.486], [3.683, 1.126, 22.302], [8.896, 5.058, 20.651], [1.939, 6.329, 24.249], [2.792, 8.433, 16.099], [7.189, 1.122, 22.3], [3.586, 6.287, 18.449], [8.526, 9.106, 16.317], [5.388, 5.595, 20.69], [6.981, 1.627, 13.878], [0.277, 2.288, 15.6], [8.816, 2.38, 20.236], [3.679, 6.374, 22.285], [7.309, 0.965, 20.165], [0.193, 7.622, 23.87], [5.443, 8.768, 24.297], [1.941, -0.282, 22.783], [7.191, 9.095, 22.479], [-0.004, 0.68, 19.102], [0.46, 9.044, 18.007], [3.689, 9.099, 22.486], [3.664, 0.731, 20.099], [0.19, 2.375, 23.89], [3.927, 6.979, 20.264], [8.942, 6.325, 24.238], [0.426, 2.06, 20.314], [8.941, 4.956, 22.77], [1.94, 4.962, 22.774], [2.18, 8.087, 17.869], [7.215, 5.248, 18.584], [5.444, 3.522, 24.308], [5.518, -0.192, 20.608], [3.647, 9.101, 19.021], [5.439, 6.328, 24.236], [0.192, 1.127, 22.303], [7.191, 2.373, 23.886], [1.875, -0.023, 20.755], [0.995, 6.214, 18.027], [8.939, 8.765, 24.295], [4.546, 3.723, 17.864], [9.564, 0.049, 17.4], [8.942, -0.288, 22.779], [1.709, 7.61, 20.118], [7.189, 6.368, 22.282], [8.594, 3.6, 18.609], [2.99, 5.53, 11.436], [0.116, 9.188, 20.122], [5.081, 2.326, 20.179], [4.446, 8.176, 14.748], [10.06, 7.558, 15.801], [5.881, 7.739, 19.486], [0.276, 0.401, 15.963], [0.17, 3.915, 19.222], [5.571, 8.091, 16.74], [7.848, 5.394, 11.674], [4.181, 1.912, 13.386], [1.713, 2.219, 14.238], [0.341, 8.906, 12.805], [8.469, 8.073, 14.353], [5.447, 5.813, 17.259], [8.979, 8.269, 15.472], [8.285, 5.151, 15.673], [7.054, 5.253, 15.701], [10.271, 7.081, 13.412], [8.984, 4.791, 16.79], [2.416, 4.211, 18.538]]}, "notes_on_the_results": {"known_limit": "Where our DFT code holds a lanthanide's 4f shell in the core, it uses pslibrary's PAW files with an added f projector. That projector was set by agreement with VASP, so a repeat in VASP isn't wholly independent. "}, "run_times": ["melt and quench of 2 cells with the learned potential PET-MAD, 64 runs (165 atoms): 2,733 to 6,020 s each on 4 vCPUs (AMD EPYC).", "r²SCAN relaxation in our DFT code, 126 runs (165 atoms): 150 to 1,183 s each on 16 vCPUs (AMD EPYC, Intel Xeon).", "HSE06 single point in our DFT code, 4 runs (165 atoms): 540 to 1,807 s each on 16 vCPUs (AMD EPYC, Intel Xeon)."]}